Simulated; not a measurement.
{"formula": "Ni2Pt4Cu5", "space_group": "P2/m", "property": "relaxed structure and formation energy", "method": {"name": "r²SCAN", "program": "dft", "known_error": "On magnetic metals in our tests, it missed measured formation enthalpies by 0.08 eV per atom and volumes by 2% on average. Its competing phases and elements may have used any of our builds. Put on one zero, their energies agreed within 0.13 meV per atom in nine of ten, but about one magnetic run in fifty ended in another state."}, "notes": ["A learned potential took the relaxation's first steps, and DFT finished it. No distortion of lower symmetry was looked for, except any that an order of spins or orbitals brings, so the crystal may be unstable against one.", "The values with spin–orbit coupling rest on a further run, with no atom moved and the spins started along c. All the others leave it out.", "The hull is built from a list of measured and predicted phases of these elements, in the same method. Most of those were relaxed by a learned potential and then loosely by DFT, which in a few left the potential's cell as it was.", "In our tests the cohesive energies of 22 transition metals missed by 0.4 eV per atom on average, and a compound carries its elements' errors in proportion.", "The states at the Fermi level are averaged over about 0.1 eV.", "A label such as Pt1 counts that element's sites, in the structure's order.", "The formation energy is relative to ferromagnetic fcc Ni, fcc Pt and fcc Cu.", "Our list of phases has no other structure of this formula, so none was compared.", "r²SCAN can give a metal moments that are too large, or that the real one lacks, and can choose the wrong order."], "values": {"formation_energy_eV_per_atom": -0.066, "energy_above_hull_meV_per_atom": 88, "cohesive_energy_eV_per_atom": 4.75, "band_gap_eV": 0.0, "states_at_fermi_level_per_eV_per_atom": 0.63, "unenhanced_sommerfeld_coefficient_mJ_per_K2_per_mol_of_atoms": 1.49, "density_g_per_cm3": 14.06, "volume_Å3_per_atom": 13.05, "magnetic_order": "antiferromagnetic", "kind_of_order_is_decided_in_this_method": true, "net_moment_μB_per_formula_unit": 0.0, "formation_energy_with_spin_orbit_eV_per_atom": -0.058, "band_gap_with_spin_orbit_eV": 0.0, "states_at_fermi_level_with_spin_orbit_per_eV_per_atom": 0.68, "dimensions_of_bonding": 3, "is_polar": false, "nearest_neighbours_Å": {"Ni–Ni": 2.3, "Ni–Cu": 2.43, "Cu–Cu": 2.45, "Ni–Pt": 2.61, "Pt–Cu": 2.61}, "neighbours": {"Ni": "3 Ni (1 at 2.30 and 2 at 2.67 Å), 2 Cu at 2.43 and 2.44 Å and 6 Pt (2 at 2.61, 2 at 2.63 and 2 at 2.65 Å)", "Pt1": "4 Ni (2 at 2.61 and 2 at 2.65 Å), 6 Cu (2 at 2.64, 2 at 2.70 and 2 at 2.73 Å) and 3 Pt (2 at 2.67 and 1 at 2.82 Å)", "Pt2": "8 Cu at 2.61 to 2.72 Å, 2 Ni at 2.63 Å and 3 Pt (2 at 2.67 and 1 at 2.90 Å)", "Cu1": "6 Cu (2 at 2.45, 2 at 2.46 and 2 at 2.67 Å) and 4 Pt at 2.61 Å", "Cu2": "1 Ni at 2.44 Å, 4 Cu (1 at 2.45, 1 at 2.53 and 2 at 2.67 Å) and 6 Pt (2 at 2.64, 2 at 2.71 and 2 at 2.73 Å)", "Cu3": "1 Ni at 2.43 Å, 4 Cu (1 at 2.46, 1 at 2.53 and 2 at 2.67 Å) and 6 Pt (2 at 2.64, 2 at 2.70 and 2 at 2.72 Å)"}, "lowest_mixture_of_other_formulas": [{"formula": "PtCu", "space_group": "R-3m", "share_of_atoms": 0.455, "formation_energy_eV_per_atom": -0.184, "structure_is_from": "the Materials Project"}, {"formula": "PtCu3", "space_group": "Pm-3m", "share_of_atoms": 0.303, "formation_energy_eV_per_atom": -0.158, "structure_is_from": "the Materials Project"}, {"formula": "Ni3Pt", "space_group": "Pm-3m", "share_of_atoms": 0.242, "formation_energy_eV_per_atom": -0.09, "structure_is_from": "the Materials Project"}], "energy_above_that_mixture_meV_per_atom": 88}, "structure": {"cell": {"a": 6.402, "b": 2.67, "c": 8.421, "beta": 94.15}, "sites": [["Ni", "2m", 0.4453, 0, 0.3667], ["Pt", "2n", 0.2112, 0.5, 0.5597], ["Pt", "2n", 0.3313, 0.5, 0.1063], ["Cu", "1a", 0, 0, 0], ["Cu", "2m", 0.07, 0, 0.2901], ["Cu", "2m", 0.3014, 0, 0.8349]], "relaxed_in": "r²SCAN", "before_relaxation": {"source": "a calculated one from the Alexandria database", "space_group": "P2/m", "cell": {"a": 6.502, "b": 2.661, "c": 8.549, "beta": 94.15}, "sites": [["Ni", "2m", 0.4434, 0, 0.365], ["Pt", "2n", 0.2096, 0.5, 0.5587], ["Pt", "2n", 0.3328, 0.5, 0.1072], ["Cu", "1a", 0, 0, 0], ["Cu", "2m", 0.0701, 0, 0.29], ["Cu", "2m", 0.3005, 0, 0.8341]]}}, "run_times": {"relaxation_and_ground_state": ["The learned potential PET-OMat, first guess at the structure, which DFT may not use (11 atoms): 7 s on 4 vCPUs (AMD EPYC).", "r²SCAN single point, 2 runs (11 atoms): 22 s (216 k-points, light settings) and 33 s (72 k-points, spin-polarised) on 4 vCPUs (Intel Xeon).", "r²SCAN single point, 25 runs (spin-polarised): from 6 s (11 atoms, 216 k-points, light settings) to 2.1 min (44 atoms, 60 k-points, light settings) on 16 vCPUs, summing to 18 min.", "r²SCAN relaxation, 2 runs (spin-polarised, 5 steps): 42 s (11 atoms, 280 k-points) and 71 s (22 atoms, 140 k-points) on 16 vCPUs (Intel Xeon).", "r²SCAN single point with band energies (22 atoms, 312 k-points, bands at 224 k-points, spin-polarised): 2.7 min on 16 vCPUs (Intel Xeon).", "r²SCAN single point with density of states (22 atoms, 72 k-points, 576-point k-mesh for the density of states, spin-polarised): 88 s on 16 vCPUs (Intel Xeon).", "r²SCAN+SOC single point with density of states (22 atoms, 72 k-points, 576-point k-mesh for the density of states): 5.5 min on 16 vCPUs (Intel Xeon).", "Together these used 7.9 vCPU-hours."]}}